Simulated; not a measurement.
{"formula": "Sc6InBi", "space_group": "P4/mmm", "property": "optical response and colour of a metal", "method": {"name": "r²SCAN", "program": "dft", "known_error": "In our tests on 21 metals, its reflectance near 633 nm missed the measured one by 4 percentage points in the median, but by 19 to 28 in copper, TiN and AuAl₂, and in an earlier test by 38 in VN."}, "notes": ["The spectrum is that of independent particles, without local fields or spin–orbit coupling. The free electrons' damping isn't calculated, but taken as 0.1 eV. The transitions between bands are smeared by 0.1 eV, and their lifetimes, which would smooth peaks and dips, are left out.", "A reflectance is a flat surface's at normal incidence, and the colour is that of its mirror reflection in daylight. They and ε are means over polarisations. The film is free-standing and has that mean ε, and the sunlight is AM1.5G. The sphere is far smaller than the wavelength, and a value for a range is a mean over photon energy. The dip is the lowest clear local minimum from 390 to 750 nm, and its place is only rough.", "These are the figures of the magnetic order that is given, and can change much with that order. The plasma energy and colour can be far off if the moments are false.", "The lowest plasmon is taken as the first energy at which ε₁ rises through zero with an ε₂ under 2, or under 5 if that zero is sharp. The strongest peak of energy loss can lie far higher. Over 8 eV ε₁ often grazes zero, so the plasmon can be many eV wide, and another zero could have counted. Its energy hasn't been tested against measurement.", "The remaining notes are on the crystal's structure and ground state.", "r²SCAN can give a metal moments that are too large, or that the real one lacks, and can choose the wrong order."], "values": {"unscreened_plasma_energy_of_free_electrons_eV": 2.57, "least_unscreened_plasma_energy_over_polarisations_eV": 2.44, "polarisation_of_plasmon_and_onset": "none, as they are those of the mean ε", "lowest_plasmon_eV": 13.57, "interband_onset_eV": null, "reflectance_percent": {"450 nm": 40, "550 nm": 43, "633 nm": 48, "650 nm": 48}, "permittivity_at_633_nm": {"ε1": 0.72, "ε2": 15}, "dip_in_reflectance": {"wavelength_nm": 480, "reflectance_percent": 39}, "interband_ε2": {"0.5 eV": 59, "0.75 eV": 39, "1 eV": 25, "1.25 eV": 17, "1.5 eV": 15, "2 eV": 14, "3 eV": 11, "5 eV": 7.5}, "colour_CIELAB": {"L*": 72, "a*": 2, "b*": 5, "C*": 5}, "sunlight_absorbed_by_an_opaque_piece_percent": 50, "daylight_through_a_10_nm_film_percent": 35, "width_of_hyperbolic_range_eV": 0.0, "absorption_of_a_small_sphere_in_water_um2_per_um3": {"400 to 700 nm": 18, "700 to 1350 nm": 7.8}, "mean_interband_ε2_from_800_to_2500_nm": 29}, "structure": {"cell": {"a": 4.556, "c": 9.103}, "sites": [["Sc", "1a", 0, 0, 0], ["Sc", "1b", 0, 0, 0.5], ["Sc", "4i", 0, 0.5, 0.2431], ["In", "1c", 0.5, 0.5, 0], ["Bi", "1d", 0.5, 0.5, 0.5]], "relaxed_in": "r²SCAN", "starting_structure": "a calculated one from the Alexandria database"}, "ground_state": {"method": "r²SCAN", "program": "dft", "energy_above_hull_meV_per_atom": 49, "magnetic_order": "ferromagnetic"}, "notes_on_the_results": {"notes": ["The free electrons' plasma energy is 2.57 eV (2.6 across c and 2.4 along c). The mean ε₁ first rises through zero at 1.39 eV, but with an ε₂ of 15 that is too damped to count as a plasmon. The lowest zero that is sharp, or has little loss, is the plasmon at 13.57 eV.", "Up to 8 eV, the mean ε₂ of the transitions between bands has a local peak of 9.1 at 5.9 eV. It is already over 1 at 0.3 eV, the lowest energy that is looked at, so no onset is given. A clear window, in which it stays under 1 just above the plasmon, is looked for only where the plasmon lies under 5 eV.", "At 633 nm, depending on the polarisation, it reflects 46% across c and 51% along c, a contrast of 5 points.", "The absorption of a small sphere of it in water has no strong, clear peak between 0.5 and 5 eV, but rises to 68 μm² per μm³ by 5 eV. The sphere's plasmon needs ε₁ near −3.5 and a small ε₂.", "From 3.74 eV to 4.16 eV, ε₁ is negative for one polarisation and positive for another, and that is the widest of several such stretches. But to count as hyperbolic it has to be larger in size than ε₂ in both, and no such range is 0.05 eV wide. Within that stretch it comes nearest at 3.88 eV, where ε is 0.79 + 11i across c and −0.82 + 10i along c."]}, "run_times": {"this_property": ["r²SCAN single point with independent-particle optics (8 atoms, 512 k-points, 136 bands, k·p interpolation between the k-points, spin-polarised): 3.0 min on 4 vCPUs (AMD EPYC)."]}}